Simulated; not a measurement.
{"material": "amorphous Zr₀.₉P₀.₁O₂.₀₅ on Ge", "family": "amorphous insulators on silicon, germanium and other cubic channels", "design": {"channel": "Ge", "host": "Zr", "guest": "P", "share": 0.1, "nitrogen": 0}, "what": "one periodic stack of amorphous Zr₀.₉P₀.₁O₂.₀₅ and Ge(001), with two interfaces", "formula": "Zr36Ge88O98P4", "method": "A stack is periodic, with two abrupt interfaces on Ge(001), and has no native oxide, interlayer, hydrogen or fixed charge. The insulator has just enough extra anions to take the electrons of the faces' cut bonds. The insulator was melted and quenched between the faces by the learned potential PET-MAD, with every mass set to 25 u, under restraints that keep the channel whole, its back bonds free of anions, the anions apart and the film unpolarised. Then r²SCAN relaxed it for up to about eight steps at one k-point, with the channel's inner planes held, and lined up the two sides by the potentials at their atoms. The insulator's edges are medians over 6 cells of the glass alone, which PET-MAD quenched and r²SCAN relaxed. They are from PBE0 with 1/ε∞ of exact exchange, in one snapshot of PET-MAD's zero-point and 300 K vibrations. The channel's edges are HSE06's at r²SCAN's lattice, with the valence edge raised as spin–orbit coupling raises r²SCAN's. The code is our DFT code, but for the channel's lattice and spin–orbit shift and the glass's ε∞, which are VASP's.", "check_against_measurements": {"summary": "This method failed its check, against internal photoemission from one group on 12 channels and photoemission from seven groups on silicon. Between channels, a change in the insulator's conduction edge over the channel's valence edge was 0.68 eV off (root mean square), where 0.5 was allowed and predicting no change gives 0.70. A change of insulator was 0.69 eV off for electrons, against 0.64, and 0.87 for holes, against 0.92. Without silica, both were about twice as far off as predicting no change. Against internal photoemission, the conduction edges of insulators other than silica lay 0.5 eV too low on silicon, on average, and 0.5 eV too high on germanium. Barriers for holes were 0.7 eV too high on average, and Al₂O₃'s and HfO₂'s on silicon 0.9 to 2.3 eV too high. Nine of the alloy channels weren't compared, SiGe among them. The channel's gap, which the barrier for electrons subtracts, is unchecked, as are the density, the permittivity and the bonds.", "properties": {}}, "caveats": ["The potential feels no long-range field, and it sets where the ions near the interface end up, and so the interface's dipole. Melting eight pairs again in r²SCAN moved their mean barriers by up to 0.7 eV, and the standard errors leave that out.", "A stack has a gap if r²SCAN gives it over 0.3 eV at its one k-point. The others are averaged in, and the mean is unsound if they are the majority.", "By our own rule, a cell is partly crystallised if its cations' strongest Bragg peak is over half a perfect crystal's. Glassy ones have 0.15 to 0.4 of it, and some lie between.", "The hybrid's gaps of these glasses can miss those of real films by about 2 eV either way. Silica's is 9.9 eV against a measured 8.9 (Afanas'ev and Stesmans, 2000)."], "this_stack": {"electron_barrier_ev": 2.705, "hole_barrier_ev": 2.473, "r2scan_gap_at_one_k_point_ev": 0.625}, "mean_of_all_stacks": {"electron_barrier_ev": 2.215, "hole_barrier_ev": 2.963, "percent_with_a_gap": 100.0}, "partly_crystallised": false, "strongest_bragg_peak_of_the_cations": 0.305, "mean_atom_of_the_channel_faces": {"bonds_to_insulator_anions": 1.938, "bonds_to_insulator_cations": 0.0, "bonds_along_the_face": 0.0, "share_with_under_four_bonds": 0.062}, "largest_force_left_ev_angstrom": 0.118, "quench_ps": 13.8, "structure_from_learned_potential": {"lattice_angstrom": [[11.361, 0.0, 0.0], [0.0, 11.361, 0.0], [0.0, 0.0, 31.184]], "sites_fractional": [["Ge", 0.0147, 0.018, 0.4467], ["Ge", 0.2286, 0.2122, 0.4678], ["Ge", 0.9865, 0.4809, 0.455], ["Ge", 0.2496, 0.784, 0.4611], ["Ge", 0.4862, 0.9825, 0.476], ["Ge", 0.7629, 0.2855, 0.4578], ["Ge", 0.5176, 0.5148, 0.4495], ["Ge", 0.7298, 0.7268, 0.4527], ["Ge", 0.1303, 0.3616, 0.415], ["Ge", 0.3839, 0.1166, 0.4179], ["Ge", 0.1308, 0.8811, 0.4049], ["Ge", 0.3624, 0.6318, 0.4143], ["Ge", 0.6292, 0.3794, 0.4049], ["Ge", 0.8657, 0.1354, 0.4109], ["Ge", 0.613, 0.8819, 0.4147], ["Ge", 0.8793, 0.6239, 0.4093], ["Ge", 0.9998, 0.2512, 0.3655], ["Ge", 0.2593, 0.0078, 0.3645], ["Ge", 0.0019, 0.7508, 0.3645], ["Ge", 0.2472, 0.4971, 0.3679], ["Ge", 0.4966, 0.2467, 0.3668], ["Ge", 0.7456, 0.9984, 0.3672], ["Ge", 0.4961, 0.7502, 0.3668], ["Ge", 0.7556, 0.5037, 0.3624], ["Ge", 0.125, 0.125, 0.3188], ["Ge", 0.375, 0.375, 0.3188], ["Ge", 0.125, 0.625, 0.3188], ["Ge", 0.375, 0.875, 0.3188], ["Ge", 0.625, 0.125, 0.3188], ["Ge", 0.875, 0.375, 0.3188], ["Ge", 0.625, 0.625, 0.3188], ["Ge", 0.875, 0.875, 0.3188], ["Ge", 0.0, 0.0, 0.2732], ["Ge", 0.25, 0.25, 0.2732], ["Ge", 0.0, 0.5, 0.2732], ["Ge", 0.25, 0.75, 0.2732], ["Ge", 0.5, 0.0, 0.2732], ["Ge", 0.75, 0.25, 0.2732], ["Ge", 0.5, 0.5, 0.2732], ["Ge", 0.75, 0.75, 0.2732], ["Ge", 0.125, 0.375, 0.2277], ["Ge", 0.375, 0.125, 0.2277], ["Ge", 0.125, 0.875, 0.2277], ["Ge", 0.375, 0.625, 0.2277], ["Ge", 0.625, 0.375, 0.2277], ["Ge", 0.875, 0.125, 0.2277], ["Ge", 0.625, 0.875, 0.2277], ["Ge", 0.875, 0.625, 0.2277], ["Ge", 0.0, 0.25, 0.1822], ["Ge", 0.25, 0.0, 0.1822], ["Ge", 0.0, 0.75, 0.1822], ["Ge", 0.25, 0.5, 0.1822], ["Ge", 0.5, 0.25, 0.1822], ["Ge", 0.75, 0.0, 0.1822], ["Ge", 0.5, 0.75, 0.1822], ["Ge", 0.75, 0.5, 0.1822], ["Ge", 0.125, 0.125, 0.1366], ["Ge", 0.375, 0.375, 0.1366], ["Ge", 0.125, 0.625, 0.1366], ["Ge", 0.375, 0.875, 0.1366], ["Ge", 0.625, 0.125, 0.1366], ["Ge", 0.875, 0.375, 0.1366], ["Ge", 0.625, 0.625, 0.1366], ["Ge", 0.875, 0.875, 0.1366], ["Ge", 0.9996, 0.0006, 0.0901], ["Ge", 0.254, 0.2464, 0.0896], ["Ge", 0.9921, 0.5078, 0.0933], ["Ge", 0.2539, 0.7489, 0.0928], ["Ge", 0.499, 0.0074, 0.0866], ["Ge", 0.7455, 0.2524, 0.0902], ["Ge", 0.5068, 0.4992, 0.0908], ["Ge", 0.7524, 0.7493, 0.0883], ["Ge", 0.1271, 0.3884, 0.0544], ["Ge", 0.3724, 0.1334, 0.035], ["Ge", 0.1266, 0.8679, 0.048], ["Ge", 0.3919, 0.6371, 0.0484], ["Ge", 0.6232, 0.3751, 0.0415], ["Ge", 0.8801, 0.136, 0.0462], ["Ge", 0.6344, 0.8818, 0.0434], ["Ge", 0.877, 0.621, 0.0412], ["Ge", 0.0032, 0.2791, 0.0064], ["Ge", 0.2576, 0.9697, 0.9983], ["Ge", 0.0382, 0.7179, 0.9992], ["Ge", 0.2507, 0.5161, 0.0126], ["Ge", 0.4537, 0.3128, 0.9912], ["Ge", 0.7678, 0.0054, 0.9999], ["Ge", 0.4926, 0.776, 0.9985], ["Ge", 0.7828, 0.4674, 0.9966], ["O", 0.7502, 0.8635, 0.7943], ["Zr", 0.5503, 0.1917, 0.6272], ["O", 0.291, 0.0512, 0.7132], ["O", 0.3308, 0.6008, 0.519], ["O", 0.2822, 0.3121, 0.7193], ["O", 0.6985, 0.5138, 0.5587], ["Zr", 0.8162, 0.8928, 0.724], ["Zr", 0.6292, 0.1698, 0.7407], ["O", 0.6826, 0.3306, 0.8553], ["O", 0.6654, 0.0685, 0.9625], ["O", 0.1217, 0.8537, 0.8798], ["O", 0.0699, 0.3767, 0.6974], ["O", 0.5202, 0.6736, 0.5566], ["O", 0.6207, 0.6211, 0.4681], ["Zr", 0.2693, 0.4593, 0.8686], ["O", 0.0847, 0.1089, 0.8969], ["Zr", 0.1691, 0.1832, 0.6828], ["O", 0.3192, 0.3954, 0.9869], ["O", 0.1676, 0.3276, 0.9052], ["O", 0.1879, 0.9982, 0.8234], ["O", 0.5702, 0.1452, 0.8969], ["Zr", 0.052, 0.8745, 0.8187], ["Zr", 0.3046, 0.3185, 0.5791], ["O", 0.673, 0.5267, 0.7736], ["O", 0.7332, 0.7315, 0.729], ["O", 0.975, 0.3505, 0.7718], ["O", 0.4958, 0.552, 0.6652], ["O", 0.7277, 0.5152, 0.9478], ["O", 0.4795, 0.2367, 0.5665], ["O", 0.684, 0.8722, 0.5755], ["O", 0.2604, 0.2559, 0.5201], ["O", 0.1773, 0.9529, 0.9497], ["O", 0.546, 0.8355, 0.8529], ["O", 0.3431, 0.5956, 0.9133], ["Zr", 0.8054, 0.6543, 0.7925], ["O", 0.9658, 0.7259, 0.8007], ["Zr", 0.3311, 0.7001, 0.7705], ["O", 0.4778, 0.0411, 0.6482], ["O", 0.7828, 0.0829, 0.8938], ["O", 0.0973, 0.2042, 0.9679], ["Zr", 0.7043, 0.7055, 0.5584], ["O", 0.0944, 0.8543, 0.6463], ["Zr", 0.5931, 0.3654, 0.5441], ["O", 0.8775, 0.3827, 0.4745], ["O", 0.7948, 0.6591, 0.6146], ["O", 0.6066, 0.3069, 0.7845], ["O", 0.7049, 0.108, 0.6246], ["O", 0.05, 0.5381, 0.5014], ["Zr", 0.3529, 0.6706, 0.6596], ["O", 0.5788, 0.985, 0.7305], ["O", 0.3726, 0.869, 0.9846], ["O", 0.6496, 0.3426, 0.6095], ["O", 0.4474, 0.5131, 0.7454], ["O", 0.7951, 0.2967, 0.7342], ["Zr", 0.5187, 0.2038, 0.8354], ["O", 0.4502, 0.161, 0.7733], ["O", 0.7869, 0.7421, 0.5044], ["Zr", 0.4116, 0.3949, 0.6885], ["Zr", 0.0642, 0.675, 0.7418], ["Zr", 0.8965, 0.4307, 0.7078], ["O", 0.0606, 0.6241, 0.5996], ["O", 0.5017, 0.3586, 0.941], ["Zr", 0.1551, 0.3763, 0.7625], ["O", 0.9347, 0.8182, 0.5785], ["O", 0.9535, 0.9291, 0.4861], ["Zr", 0.2668, 0.9909, 0.8824], ["Zr", 0.5152, 0.4941, 0.8074], ["O", 0.1407, 0.1774, 0.7607], ["Zr", 0.7547, 0.48, 0.6218], ["Zr", 0.2957, 0.0754, 0.7779], ["Zr", 0.1512, 0.6131, 0.544], ["O", 0.3908, 0.2935, 0.6373], ["O", 0.2701, 0.5067, 0.663], ["O", 0.3841, 0.8972, 0.7706], ["P", 0.1984, 0.9209, 0.626], ["O", 0.4987, 0.4231, 0.4932], ["Zr", 0.9493, 0.1667, 0.7538], ["O", 0.83, 0.519, 0.8313], ["Zr", 0.6326, 0.4211, 0.906], ["Zr", 0.4793, 0.7068, 0.8898], ["Zr", 0.5968, 0.6191, 0.7169], ["Zr", 0.8048, 0.0267, 0.8284], ["Zr", 0.9549, 0.7399, 0.6392], ["O", 0.3638, 0.8799, 0.4774], ["O", 0.0259, 0.7643, 0.9451], ["O", 0.4844, 0.7629, 0.6924], ["O", 0.1631, 0.6202, 0.9797], ["O", 0.1892, 0.9091, 0.5771], ["O", 0.9151, 0.9168, 0.8656], ["O", 0.8463, 0.1936, 0.8126], ["O", 0.1935, 0.4568, 0.5749], ["O", 0.2818, 0.1463, 0.9244], ["O", 0.0052, 0.1387, 0.6936], ["O", 0.933, 0.0486, 0.5711], ["O", 0.3337, 0.823, 0.8924], ["P", 0.4083, 0.6007, 0.5593], ["O", 0.3244, 0.6593, 0.5929], ["O", 0.1973, 0.0512, 0.637], ["O", 0.73, 0.5086, 0.6858], ["O", 0.7246, 0.2671, 0.9359], ["O", 0.4346, 0.4717, 0.5734], ["O", 0.9722, 0.82, 0.7207], ["O", 0.7898, 0.0701, 0.7367], ["O", 0.8845, 0.9464, 0.9698], ["O", 0.9139, 0.4235, 0.6385], ["O", 0.9553, 0.0005, 0.7873], ["O", 0.1441, 0.5839, 0.8742], ["Zr", 0.4297, 0.9438, 0.6946], ["O", 0.1189, 0.1002, 0.479], ["O", 0.9101, 0.3829, 0.9815], ["Zr", 0.7967, 0.9773, 0.6038], ["O", 0.2544, 0.7091, 0.7117], ["O", 0.5813, 0.567, 0.867], ["Zr", 0.7853, 0.3657, 0.8028], ["O", 0.1574, 0.7672, 0.5067], ["O", 0.9089, 0.5676, 0.7489], ["O", 0.4476, 0.3711, 0.8504], ["O", 0.6941, 0.26, 0.5067], ["O", 0.5248, 0.7091, 0.7765], ["O", 0.3671, 0.5922, 0.8261], ["Zr", 0.1064, 0.4641, 0.6369], ["P", 0.6881, 0.1454, 0.9206], ["P", 0.159, 0.203, 0.9224], ["O", 0.1688, 0.2894, 0.6269], ["O", 0.2278, 0.3628, 0.8195], ["O", 0.6324, 0.0647, 0.8124], ["O", 0.3816, 0.0829, 0.8452], ["O", 0.181, 0.5511, 0.7638], ["O", 0.1777, 0.7784, 0.786], ["Zr", 0.5611, 0.8864, 0.7931], ["O", 0.5437, 0.7296, 0.9487], ["O", 0.8311, 0.8821, 0.6582], ["Zr", 0.0271, 0.928, 0.5445], ["Zr", 0.9994, 0.9408, 0.9216], ["Zr", 0.1961, 0.7044, 0.9128], ["O", 0.0237, 0.6071, 0.6796], ["O", 0.3116, 0.8602, 0.6441], ["O", 0.5549, 0.2609, 0.6927]]}, "structure_after_r2scan": {"lattice_angstrom": [[11.361, 0.0, 0.0], [0.0, 11.361, 0.0], [0.0, 0.0, 31.184]], "sites_fractional": [["Ge", 0.0137, 0.0146, 0.4491], ["Ge", 0.2297, 0.2171, 0.4636], ["Ge", 0.9805, 0.477, 0.4561], ["Ge", 0.2435, 0.7727, 0.4609], ["Ge", 0.4742, 0.9724, 0.48], ["Ge", 0.7572, 0.2781, 0.456], ["Ge", 0.5138, 0.508, 0.4477], ["Ge", 0.7218, 0.7278, 0.4534], ["Ge", 0.1271, 0.3663, 0.4124], ["Ge", 0.3865, 0.1117, 0.4158], ["Ge", 0.1276, 0.8781, 0.4064], ["Ge", 0.3601, 0.628, 0.4142], ["Ge", 0.6262, 0.3741, 0.4036], ["Ge", 0.8642, 0.1283, 0.4117], ["Ge", 0.6067, 0.8859, 0.4136], ["Ge", 0.877, 0.6257, 0.4098], ["Ge", 0.9971, 0.2476, 0.3661], ["Ge", 0.2564, 0.0049, 0.365], ["Ge", 0.0007, 0.7502, 0.3642], ["Ge", 0.2472, 0.498, 0.3663], ["Ge", 0.4949, 0.2436, 0.3651], ["Ge", 0.744, 0.9962, 0.3663], ["Ge", 0.4949, 0.7491, 0.3673], ["Ge", 0.754, 0.5024, 0.3632], ["Ge", 0.125, 0.125, 0.3188], ["Ge", 0.375, 0.375, 0.3188], ["Ge", 0.125, 0.625, 0.3188], ["Ge", 0.375, 0.875, 0.3188], ["Ge", 0.625, 0.125, 0.3188], ["Ge", 0.875, 0.375, 0.3188], ["Ge", 0.625, 0.625, 0.3188], ["Ge", 0.875, 0.875, 0.3188], ["Ge", 0.0, 0.0, 0.2732], ["Ge", 0.25, 0.25, 0.2732], ["Ge", 0.0, 0.5, 0.2732], ["Ge", 0.25, 0.75, 0.2732], ["Ge", 0.5, 0.0, 0.2732], ["Ge", 0.75, 0.25, 0.2732], ["Ge", 0.5, 0.5, 0.2732], ["Ge", 0.75, 0.75, 0.2732], ["Ge", 0.125, 0.375, 0.2277], ["Ge", 0.375, 0.125, 0.2277], ["Ge", 0.125, 0.875, 0.2277], ["Ge", 0.375, 0.625, 0.2277], ["Ge", 0.625, 0.375, 0.2277], ["Ge", 0.875, 0.125, 0.2277], ["Ge", 0.625, 0.875, 0.2277], ["Ge", 0.875, 0.625, 0.2277], ["Ge", 0.0, 0.25, 0.1822], ["Ge", 0.25, 0.0, 0.1822], ["Ge", 0.0, 0.75, 0.1822], ["Ge", 0.25, 0.5, 0.1822], ["Ge", 0.5, 0.25, 0.1822], ["Ge", 0.75, 0.0, 0.1822], ["Ge", 0.5, 0.75, 0.1822], ["Ge", 0.75, 0.5, 0.1822], ["Ge", 0.125, 0.125, 0.1366], ["Ge", 0.375, 0.375, 0.1366], ["Ge", 0.125, 0.625, 0.1366], ["Ge", 0.375, 0.875, 0.1366], ["Ge", 0.625, 0.125, 0.1366], ["Ge", 0.875, 0.375, 0.1366], ["Ge", 0.625, 0.625, 0.1366], ["Ge", 0.875, 0.875, 0.1366], ["Ge", 0.9992, 0.9986, 0.0905], ["Ge", 0.2554, 0.2443, 0.0899], ["Ge", 0.9943, 0.504, 0.0936], ["Ge", 0.2526, 0.7492, 0.0928], ["Ge", 0.4979, 0.0064, 0.0862], ["Ge", 0.7453, 0.2513, 0.0905], ["Ge", 0.5068, 0.4998, 0.0907], ["Ge", 0.7517, 0.7486, 0.0889], ["Ge", 0.1251, 0.3808, 0.0537], ["Ge", 0.3683, 0.1293, 0.0334], ["Ge", 0.1241, 0.8655, 0.0471], ["Ge", 0.3872, 0.6348, 0.0479], ["Ge", 0.6235, 0.3743, 0.0414], ["Ge", 0.8769, 0.1309, 0.0462], ["Ge", 0.6306, 0.8771, 0.0428], ["Ge", 0.8763, 0.6174, 0.0422], ["Ge", 0.9995, 0.2707, 0.0066], ["Ge", 0.2534, 0.9633, 0.9964], ["Ge", 0.0356, 0.712, 0.0005], ["Ge", 0.2496, 0.5084, 0.0126], ["Ge", 0.456, 0.3085, 0.9919], ["Ge", 0.7628, 0.002, 0.9999], ["Ge", 0.4869, 0.7723, 0.998], ["Ge", 0.7847, 0.4646, 0.9972], ["O", 0.7294, 0.8413, 0.7943], ["Zr", 0.536, 0.1728, 0.6259], ["O", 0.277, 0.0258, 0.7111], ["O", 0.3277, 0.5834, 0.5177], ["O", 0.2701, 0.2859, 0.7182], ["O", 0.6952, 0.4995, 0.5602], ["Zr", 0.8274, 0.857, 0.7304], ["Zr", 0.6161, 0.1401, 0.7382], ["O", 0.6544, 0.3264, 0.8504], ["O", 0.6598, 0.0648, 0.9622], ["O", 0.1097, 0.8327, 0.8796], ["O", 0.0589, 0.3438, 0.6952], ["O", 0.5198, 0.6536, 0.5548], ["O", 0.6187, 0.615, 0.4625], ["Zr", 0.2512, 0.4396, 0.866], ["O", 0.0714, 0.0936, 0.8977], ["Zr", 0.155, 0.1612, 0.6809], ["O", 0.3231, 0.3921, 0.9861], ["O", 0.158, 0.311, 0.9064], ["O", 0.1694, 0.9789, 0.8227], ["O", 0.5606, 0.1314, 0.8957], ["Zr", 0.0434, 0.8511, 0.8181], ["Zr", 0.2978, 0.302, 0.5777], ["O", 0.662, 0.5015, 0.7737], ["O", 0.7295, 0.7023, 0.7297], ["O", 0.9594, 0.321, 0.7687], ["O", 0.4843, 0.5286, 0.6656], ["O", 0.7347, 0.5077, 0.9468], ["O", 0.4716, 0.2202, 0.5644], ["O", 0.6581, 0.8491, 0.5844], ["O", 0.2619, 0.2566, 0.5159], ["O", 0.1696, 0.9354, 0.9487], ["O", 0.528, 0.8092, 0.8509], ["O", 0.328, 0.5759, 0.9122], ["Zr", 0.7933, 0.6218, 0.7921], ["O", 0.936, 0.7296, 0.7866], ["Zr", 0.3199, 0.6753, 0.7699], ["O", 0.4577, 0.0183, 0.6421], ["O", 0.7662, 0.0538, 0.8912], ["O", 0.0915, 0.1884, 0.969], ["Zr", 0.7104, 0.6951, 0.5633], ["O", 0.0626, 0.853, 0.6301], ["Zr", 0.5865, 0.3514, 0.5431], ["O", 0.8688, 0.3788, 0.4713], ["O", 0.7849, 0.6339, 0.622], ["O", 0.5957, 0.2754, 0.7818], ["O", 0.6897, 0.0885, 0.6334], ["O", 0.0393, 0.5219, 0.5047], ["Zr", 0.3393, 0.646, 0.6582], ["O", 0.5485, 0.9676, 0.7292], ["O", 0.3763, 0.8739, 0.9826], ["O", 0.6415, 0.3181, 0.6076], ["O", 0.4413, 0.4853, 0.7457], ["O", 0.7823, 0.265, 0.7316], ["Zr", 0.5015, 0.18, 0.8336], ["O", 0.4292, 0.1401, 0.773], ["O", 0.77, 0.7451, 0.5056], ["Zr", 0.4012, 0.3716, 0.6896], ["Zr", 0.0546, 0.6447, 0.7401], ["Zr", 0.8865, 0.4029, 0.7067], ["O", 0.0615, 0.614, 0.6015], ["O", 0.5085, 0.3469, 0.941], ["Zr", 0.1404, 0.346, 0.7613], ["O", 0.8902, 0.7828, 0.5785], ["O", 0.9612, 0.9321, 0.4919], ["Zr", 0.2542, 0.9698, 0.8823], ["Zr", 0.5055, 0.4641, 0.8089], ["O", 0.1252, 0.1501, 0.7584], ["Zr", 0.7447, 0.4551, 0.6224], ["Zr", 0.2808, 0.0478, 0.7759], ["Zr", 0.1504, 0.5965, 0.5452], ["O", 0.3823, 0.2773, 0.6359], ["O", 0.2589, 0.4835, 0.6623], ["O", 0.3623, 0.8686, 0.7718], ["P", 0.1839, 0.9077, 0.6197], ["O", 0.5005, 0.4176, 0.492], ["Zr", 0.933, 0.1373, 0.7501], ["O", 0.8241, 0.4886, 0.8305], ["Zr", 0.6395, 0.4088, 0.907], ["Zr", 0.4655, 0.6865, 0.8908], ["Zr", 0.5862, 0.5959, 0.7166], ["Zr", 0.7883, 0.9994, 0.8261], ["Zr", 0.9427, 0.7156, 0.6426], ["O", 0.3577, 0.8682, 0.4776], ["O", 0.0142, 0.7515, 0.946], ["O", 0.4698, 0.742, 0.6888], ["O", 0.1578, 0.6125, 0.9803], ["O", 0.185, 0.9038, 0.5703], ["O", 0.9075, 0.8979, 0.8631], ["O", 0.8317, 0.1659, 0.8111], ["O", 0.185, 0.4387, 0.5744], ["O", 0.271, 0.1278, 0.9232], ["O", 0.9922, 0.1085, 0.691], ["O", 0.9121, 0.0189, 0.5781], ["O", 0.3204, 0.8022, 0.8931], ["P", 0.4075, 0.5834, 0.5575], ["O", 0.3216, 0.6402, 0.5914], ["O", 0.1898, 0.0351, 0.6339], ["O", 0.7191, 0.4781, 0.687], ["O", 0.7297, 0.2504, 0.9275], ["O", 0.4294, 0.4532, 0.5721], ["O", 0.9801, 0.7825, 0.707], ["O", 0.7744, 0.0346, 0.7363], ["O", 0.8779, 0.9418, 0.9691], ["O", 0.904, 0.3969, 0.6368], ["O", 0.9411, 0.966, 0.7811], ["O", 0.1285, 0.5676, 0.8727], ["Zr", 0.4137, 0.9223, 0.6891], ["O", 0.1176, 0.1117, 0.4728], ["O", 0.906, 0.373, 0.9812], ["Zr", 0.7747, 0.9539, 0.6121], ["O", 0.2415, 0.6852, 0.7114], ["O", 0.5657, 0.5445, 0.8679], ["Zr", 0.7725, 0.3364, 0.8004], ["O", 0.1515, 0.7433, 0.5049], ["O", 0.9011, 0.5366, 0.7497], ["O", 0.4185, 0.3421, 0.8449], ["O", 0.6896, 0.2497, 0.5051], ["O", 0.5119, 0.6895, 0.7724], ["O", 0.3555, 0.5661, 0.8242], ["Zr", 0.0952, 0.4398, 0.6358], ["P", 0.6803, 0.1284, 0.9177], ["P", 0.1488, 0.1861, 0.9229], ["O", 0.1602, 0.2681, 0.6247], ["O", 0.1935, 0.3391, 0.8208], ["O", 0.616, 0.0409, 0.8107], ["O", 0.3702, 0.0534, 0.8445], ["O", 0.1706, 0.5198, 0.7605], ["O", 0.1608, 0.7424, 0.7882], ["Zr", 0.5418, 0.8648, 0.7918], ["O", 0.5331, 0.7148, 0.9488], ["O", 0.8142, 0.8579, 0.664], ["Zr", 0.0028, 0.8971, 0.5521], ["Zr", 0.9886, 0.925, 0.9207], ["Zr", 0.1823, 0.6843, 0.9128], ["O", 0.0095, 0.5701, 0.6791], ["O", 0.2825, 0.8351, 0.642], ["O", 0.5381, 0.2363, 0.6919]]}, "definitions": "The barrier for holes is the channel's valence edge less the insulator's, and that for electrons is the insulator's conduction edge less the channel's. By our own rule, the glass's valence edge passes over one filled level for every 20 anions, which in oxides usually puts it 0.2 to 0.7 eV under the highest, and with nitrogen can put it further. Its conduction edge passes over up to as many empty levels that are spread over fewer than ten atoms.", "run_times": ["r²SCAN and HSE06 on the channel's crystal in our DFT code (8 atoms): 44 s on 16 vCPUs (Intel Xeon).", "melt, quench and vibrations of the glass with PET-MAD, 6 runs (107 atoms): 3,050 to 3,135 s each on 4 vCPUs (AMD EPYC).", "r²SCAN relaxation of the glass in our DFT code, 6 runs (107 atoms): 244 to 1,217 s each on 16 vCPUs (AMD EPYC, Intel Xeon).", "levels of the glass in our DFT code, once with HSE06 and twice with dielectric-dependent PBE0, 6 runs (107 atoms): 232 to 484 s each on 16 vCPUs (AMD EPYC, Intel Xeon).", "melt and quench of the insulator on the channel with PET-MAD, 10 runs (226 atoms): 833 to 1,445 s each on 16 vCPUs (AMD EPYC).", "r²SCAN relaxation of the stack in our DFT code, 10 runs (226 atoms): 252 to 714 s each on 16 vCPUs (AMD EPYC, Intel Xeon)."]}